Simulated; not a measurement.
{"formula": "RuAs2", "space_group": "Pnnm", "property": "the gap in a hybrid made for molecules, with unscreened exchange at long range", "method": {"name": "a long-range corrected hybrid, starting from the crystal as relaxed in r²SCAN", "program": "dft", "settings": {"hybrid": "CAM-B3LYP"}, "run_in": "CAM-B3LYP", "as_run": ["The DFT code calculated the crystal as relaxed in r²SCAN, with no atom moved, in CAM-B3LYP, which has 19% exact exchange at short range and 65% at long range, with parameters fitted to molecules."], "in_general": "CAM-B3LYP (Yanai et al., 2004) and LC-ωPBE (Vydrov and Scuseria, 2006) lack a crystal's screening. Spin–orbit coupling and zero-point motion are left out. Allowing for those, in our tests CAM-B3LYP's gaps were 1 to 3 eV too wide in semiconductors and main-group oxides, and LC-ωPBE's 4 to 5, reaching 5 and 7 with partly filled d shells. CAM-B3LYP was within about 1 eV in alkali halides and alkaline-earth fluorides. The DFT code gives the levels and the moments. Our own scripts find the band edges, taking levels between the k-mesh's points from a like hybrid of shorter range."}, "notes": ["The DFT code calculated the crystal as relaxed in r²SCAN, with no atom moved, in CAM-B3LYP, which has 19% exact exchange at short range and 65% at long range, with parameters fitted to molecules."], "structure": {"cell": {"a": 5.435, "b": 6.202, "c": 3.001}, "sites": [["Ru", "2a", 0, 0, 0], ["As", "4g", 0.1708, 0.3668, 0]], "relaxed_in": "r²SCAN", "starting_structure": "a measured one from the Crystallography Open Database"}, "values": {"band_gap_by_CAM-B3LYP_in_eV": 3.33}, "notes_on_the_results": {"notes": ["Band gap (CAM-B3LYP): 3.33 eV, indirect, from a point near k = (0.5, 0.5, 0.16) to a point near k = (0, 0, 0.22). The least direct gap is 3.97 eV, at a point near k = (0, 0.24, 0.25). r²SCAN's own gap is 0.57 eV, and its least direct gap is 0.95 eV. Here k is in the reciprocal axes of the conventional cell."]}, "run_times": {"this_calculation": ["CAM-B3LYP single point (6 atoms, 225 k-points): 25 s on 16 vCPUs (AMD EPYC).", "The DFT code, double-range-separated hybrid single point with band energies (6 atoms, 225 k-points, bands at 10 k-points): 71 s on 16 vCPUs (AMD EPYC).", "Together these used 26 vCPU-minutes."]}}